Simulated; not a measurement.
{"property": "binding energies and charge levels of a defect pair", "host": "zinc-blende GaAs", "formula": "GaAs", "space_group": "F-43m", "defect": "B on a site of Ga next to an interstitial H", "symbol": "B_Ga–H_i", "method": "The defects' values and the gaps are calculated by DFT, and not measured. The main ones are the hybrid HSE06's, with r²SCAN's beside them where those were obtained. The program is the DFT code, a plane-wave PAW code, at 420 eV, with one mean-value k-point in each supercell. In every functional the cell is held at r²SCAN's lattice, and the host's sites and the distances between them are r²SCAN's. At each charge r²SCAN relaxed many starts in the small cell (sites, bonds made or broken, spins and random moves), and the best of those in the main cell. HSE06 then relaxed the best few at the charges that might be stable, with further starts where a carrier might settle on one atom. In the main cell the lowest states' energies add r²SCAN's change from that k-point to a 2×2×2 mesh. Charged cells have Kumagai and Oba's correction (Phys. Rev. B 89, 195205), by our own code, with the static permittivity. Band edges are the perfect crystal's in the same functional, a hybrid's from a coarse mesh plus r²SCAN's change to a fine one, and they aren't shifted to the measured gap. As a check of the size, r²SCAN's lowest structures were relaxed again in the large cell. There is no spin–orbit coupling, dispersion term or vibrational energy. Each run's spin is collinear and fixed. Open shells with no net spin were tried only on dangling bonds in a covalent crystal, or where some moments had turned over by themselves. Holes on separate anions were mostly tried only with parallel spins, so their net spin is undecided.", "known_error": "Against 60 measured levels of pairs, most of them in Si and none a deep one in an oxide, this method's HSE06 missed by 0.09 eV on average and by at most 0.42, so close levels or spins may be in the wrong order, and 14 of the 60 came out metastable or at or beyond a band's edge. Against 18 measured binding energies HSE06 missed by 0.21 eV on average and by at most 0.74, nearly always binding too strongly. Other functionals' values weren't checked against measurements. Levels in wide-gap oxides and nitrides are probably less sure, since they move with the share of exact exchange. The large cell moved about 95% of r²SCAN's levels and bindings by 0.09 eV or less, though it tends to move a layered host's further. Searching 61 defects again, with three times the random moves, found a lower state in HSE06 for 5 of them, by 0.2 to 0.5 eV, and at 7 of 183 stable charges.", "definitions": "The two parts are nearest neighbours of their kinds of site, and an interstitial lies beside its partner or on an atom beside it. A binding energy is the separate parts' energy less the pair's, so it's positive where they attract. At a fixed charge the parts share it in the cheapest way that their counted states allow, which may leave a hole (h⁺) or an electron (e⁻) to the crystal. At a given Fermi level each has its own stable charge, and electrons come and go at that level. A neutral defect is the lowest of its neutral state and its charged ones with their carriers given to the crystal, at the band's edge or self-trapped. Each charge has the lowest sites, shape and spin that were found for it, so a level may join states on unlike sites. Levels are thermodynamic. Stable charges, structures and unlabelled values are HSE06's. A level at or just beyond an edge is of a localised state, and may lie inside the real gap, above all where HSE06's is too narrow. Another functional's values are for the same charges, from its own valence band, and may lie outside its own gap. They're left out where no such state was obtained in it, or its lowest isn't counted. A state isn't counted if a carrier has over 30% of its weight spread on the far half of the atoms, so shallow, hydrogen-like levels are missing, and such a donor or acceptor shows as charged across the gap. Nor is one in which the host breaks down at an extreme charge, by joining its anions with more holes than the parts bring or by further atoms leaving their sites, though most that have a milder charge's shape do count, as do most pairs with v_O at +2. Such states weren't searched in full. A state's energy is its cell's less the perfect cell's, with its electrons exchanged at the valence band's top and no reservoir for its atoms. Its nearest atoms are in Å from its middle. An atom's moment is the spin in its share of the cell, which can be a neighbour's dangling bond's. A small v is a vacancy.", "notes_with_values_in_HSE06_unless_they_name_another_method": [], "band_gap_eV": {"HSE06": 1.35, "r2SCAN": 0.96}, "binding_energies": {"at_fixed_charge": [{"reaction": "B_Ga(0) + H_i(+1) → B_Ga–H_i(+1)", "binding_eV": {"HSE06": 0.18, "r2SCAN": 0.23, "r2SCAN_in_the_large_cell": 0.22}}, {"reaction": "B_Ga(0) + H_i(+1) + e⁻ → B_Ga–H_i(0)", "binding_eV": {"HSE06": 1.1}}, {"reaction": "B_Ga(0) + H_i(-1) → B_Ga–H_i(-1)", "binding_eV": {"HSE06": 1.02, "r2SCAN": 1.04, "r2SCAN_in_the_large_cell": 1.04}}], "by_fermi_level_in_HSE06": [{"fermi_level": "the valence band's top", "reaction": "B_Ga(0) + H_i(+1) → B_Ga–H_i(+1)", "binding_eV": {"HSE06": 0.18}}, {"fermi_level": "mid-gap", "reaction": "B_Ga(0) + H_i(+1) + 2 e⁻ → B_Ga–H_i(-1)", "binding_eV": {"HSE06": 0.56}}, {"fermi_level": "the conduction band's bottom", "reaction": "B_Ga(0) + H_i(-1) → B_Ga–H_i(-1)", "binding_eV": {"HSE06": 1.02}}], "between_neutral_defects_in_HSE06": {"binding_eV": {"HSE06": 1.1}, "with_their_carriers_in_the_crystal": ["H_i(+1)"]}}, "stable_charges_in_HSE06": [1, 0, -1], "charge_transition_levels": [{"transition": "(+1/0)", "above_valence_band_eV": {"HSE06": 0.43, "r2SCAN": 0.21, "r2SCAN_in_the_large_cell": 0.21}, "below_conduction_band_in_HSE06_eV": 0.92}, {"transition": "(0/-1)", "above_valence_band_eV": {"HSE06": 0.55, "r2SCAN": 0.38, "r2SCAN_in_the_large_cell": 0.38}, "below_conduction_band_in_HSE06_eV": 0.8}], "parts_alone": {"B_Ga": {"stable_charges_in_HSE06": [0], "charge_transition_levels": []}, "H_i": {"stable_charges_in_HSE06": [1, -1], "charge_transition_levels": [{"transition": "(+1/-1)", "above_valence_band_eV": {"HSE06": 0.91, "r2SCAN": 0.7, "r2SCAN_in_the_large_cell": 0.7}, "below_conduction_band_in_HSE06_eV": 0.44}], "levels_of_metastable_charges_between": [{"transition": "(0/-1)", "above_valence_band_eV": {"HSE06": 0.43, "r2SCAN": 0.3, "r2SCAN_in_the_large_cell": 0.31}, "below_conduction_band_in_HSE06_eV": 0.92}]}}, "states": [{"method": "HSE06, with r²SCAN's change to the finer mesh in its energy", "charge": 1, "stable_for_fermi_levels_eV": [0.0, 0.43], "net_spin_μB": 0, "structure": "One B lies on a 4-fold site of Ga, with 4 As at 2.13 to 2.16 Å. One H lies between the sites, with 1 As at 1.54 Å. Those two atoms are 2.82 Å apart. Of the host's other atoms, these have drawn apart: Ga–As from 2.45 to 3.44 Å.", "energy_eV": {"HSE06": 3613.714}, "of_which_Kumagai_Oba_correction_eV": 0.063, "nearest_atoms": ["B 0.22 -1.00 0.97", "H -0.22 1.00 -0.97", "As -1.19 0.13 -0.16", "Ga 0.51 2.24 -2.27", "As -1.04 -2.22 2.20", "As 1.46 0.32 2.15", "As 1.46 -2.17 -0.35", "As 1.68 3.40 -0.52", "As 1.69 0.49 -3.43", "Ga -2.61 1.90 0.97", "Ga -2.60 -0.99 -1.93"], "next_state_found": {"method": "HSE06, with r²SCAN's change to the finer mesh in its energy", "higher_by_eV": {"HSE06": 0.03}, "net_spin_μB": 0, "structure": "One B lies 0.43 Å from a 4-fold site of Ga, with 1 H at 1.52 Å and 3 As at 2.10 Å. One H lies between the sites, with 1 B at 1.52 Å and 1 As at 1.61 Å. Those two atoms are 1.52 Å apart."}}, {"method": "HSE06, with r²SCAN's change to the finer mesh in its energy", "charge": 0, "stable_for_fermi_levels_eV": [0.43, 0.55], "net_spin_μB": 1, "structure": "One B lies 0.37 Å from a 4-fold site of Ga, with 1 H at 1.23 Å and 3 As at 2.12 Å. One H lies between the sites, with 1 B at 1.23 Å and 1 As at 2.02 Å. Those two atoms are 1.23 Å apart. Its largest moments, in μB, are 0.52 on As, 0.13 on H and 0.11 on B.", "energy_eV": {"HSE06": 3614.143}, "of_which_Kumagai_Oba_correction_eV": 0, "nearest_atoms": ["B -0.36 -0.35 -0.36", "H 0.36 0.35 0.36", "As 1.52 1.53 1.52", "As -1.48 -1.47 1.05", "As 1.05 -1.47 -1.48", "As -1.48 1.05 -1.48"], "next_state_found": {"method": "HSE06", "higher_by_eV": {"HSE06": 0.4}, "net_spin_μB": 1, "structure": "One B lies between the sites, with 1 H at 1.21 Å and 3 As at 2.13 Å. One H lies between the sites, with 1 B at 1.21 Å, 3 Ga at 2.55 Å and 6 As at 2.56 to 2.94 Å. A 4-fold site of Ga is empty, 1.05 Å from the B and 2.25 Å from the H. Those two atoms are 1.21 Å apart. Its largest moments, in μB, are 0.59 on As."}}, {"method": "HSE06, with r²SCAN's change to the finer mesh in its energy", "charge": -1, "stable_for_fermi_levels_eV": [0.55, 1.35], "net_spin_μB": 0, "structure": "One B lies between the sites, with 1 H at 1.21 Å and 3 As at 2.12 Å. One H lies between the sites, with 1 B at 1.21 Å, 3 Ga at 2.54 to 2.55 Å and 6 As at 2.56 to 2.94 Å. A 4-fold site of Ga is empty, 1.07 Å from the B and 2.28 Å from the H. Those two atoms are 1.21 Å apart.", "energy_eV": {"HSE06": 3614.693}, "of_which_Kumagai_Oba_correction_eV": 0.115, "nearest_atoms": ["B 0.03 0.02 0.03", "H -0.67 -0.67 -0.67", "As 1.89 -0.69 -0.70", "As -0.70 -0.69 1.89", "As -0.69 1.89 -0.69", "As 1.93 1.94 1.93", "Ga -2.19 0.68 -2.19", "Ga -2.20 -2.20 0.67", "Ga 0.67 -2.20 -2.20", "As -0.78 -3.60 -0.78", "As -3.60 -0.78 -0.78", "As -0.78 -0.78 -3.60"], "next_state_found": {"method": "HSE06", "higher_by_eV": {"HSE06": 0.5}, "net_spin_μB": 0, "structure": "One B lies 0.56 Å from a 4-fold site of Ga, with 1 H at 1.18 Å and 3 As at 2.10 to 2.11 Å. One H lies between the sites, with 1 B at 1.18 Å and 1 As at 2.11 Å. Those two atoms are 1.18 Å apart."}}], "search": {"charges_tried": [-3, -2, -1, 0, 1, 2, 3], "r2SCAN_relaxations_in_the_small_cell": 278, "r2SCAN_relaxations_in_the_main_cell": 19, "HSE06_relaxations": 7}, "host_crystal": {"lattice": "relaxed in r²SCAN", "primitive_cell_Å": ["2.8335 -2.8335 0.0000", "-2.8335 0.0000 -2.8333", "2.8335 2.8335 0.0000"], "atoms_Å": ["Ga 0.0000 0.0000 0.0000", "As 1.4167 -1.4167 -1.4167"], "static_permittivity_in_r2SCAN_xx_yy_zz": [13.6, 13.6, 13.6], "supercells": {"small": {"atoms": 64, "nearest_image_Å": 11.3}, "main": {"atoms": 216, "nearest_image_Å": 17.0, "matrix": [[3, 6, 3], [3, 0, 3], [3, 0, -3]], "k_point": [0.23, -0.23, -0.25]}, "large": {"atoms": 440, "nearest_image_Å": 23.7}}}, "run_times": ["search of many r²SCAN relaxations, four at a time, in the small cell, 10 runs (64 to 65 atoms): 693 to 1,774 s each on 16 vCPUs (AMD EPYC).", "r²SCAN relaxation, in the main cell: 72 s on 32 vCPUs (AMD EPYC).", "r²SCAN relaxation, in the main cell, 19 runs: 7 to 15 s each on one H100.", "HSE06 band edges, in the primitive cell (2 atoms): 15 s on 32 vCPUs (AMD EPYC).", "r²SCAN band edges, in the primitive cell, 2 runs (2 atoms): 6 to 25 s each on 32 vCPUs (AMD EPYC).", "HSE06 relaxation, in the main cell, 8 runs: 16 to 52 s each on one H100.", "r²SCAN single point, in the main cell on 2×2×2 k-points: 273 s on 32 vCPUs (AMD EPYC).", "r²SCAN single point, in the main cell on 2×2×2 k-points, 8 runs: 11 to 21 s each on one H100.", "r²SCAN single point, in the main cell, 4 runs: 5 to 8 s each on one H100.", "r²SCAN relaxation, in the large cell, 4 runs: 14 to 34 s each on one H100."]}